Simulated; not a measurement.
{"formula": "Tl4Ca3Cl10", "space_group": "I4/mmm", "property": "orbital make-up of the electronic states", "method": {"name": "r²SCAN+rVV10, with Löwdin's projections of the states", "program": "our DFT code", "known_error": "In our tests on 61 crystals, our DFT code and VASP agreed within 0.05 eV on a centre and 1 point on a share nine times in ten, but another choice of orbitals often changes a share by 10 to 60% of itself, and typically moves a centre by 0.1 eV, or by 0.3 for an early metal's d and 0.7 for a metal's p."}, "notes": ["Our DFT code projects the states on free atoms' orbitals, made orthogonal by Löwdin's method, and our own script averages over energy, so counts and shares are approximate.", "A shell's centre is the mean energy of the middle 80% of its filled states, over all its element's atoms, and its marks are the means around their 10% and 90% points. Its count includes its share of the bonds, so a formally empty shell has one too.", "Energies are from the valence-band top, and states are counted down to −17 eV. A shell may have gaps between its marks, so its centre is a mean and needn't be a level. Weight in a distant band can pull a mark far out, and the centre too.", "The shares of the highest filled and the lowest empty state are means over any states that are degenerate with them. Those within 0.3 eV can differ, since a flatter band nearby can outweigh that state.", "The rest of the states lies in shells that aren't named, such as most elements' outer s, or in no orbital, as between the atoms. Most metals' empty p shells aren't projected on, so their neighbours' counts and shares take in part of that weight.", "The empty d shell of Ca is projected on for the shares, and not for the counts.", "The d shell of Ca is wide enough to take in part of the neighbours' states, so its weight in the filled states can be too high.", "These states are calculated without spin–orbit coupling, which would split Tl 6p.", "The remaining notes are on the crystal's structure and ground state.", "Without spin–orbit coupling, the gap in r²SCAN+rVV10 of a halide of Tl or Pb is typically about 10% too narrow.", "With spin–orbit coupling a gap in r²SCAN+rVV10 is usually too narrow, so it needn't be nearer the real one than the gap without."], "values": {"filled_shells": {"Tl 6s": {"electrons_per_atom": 2.0, "centre_eV": -2.94, "lower_mark_eV": -3.7, "upper_mark_eV": -0.3}, "Tl 6p": {"electrons_per_atom": 0.6, "centre_eV": null, "lower_mark_eV": null, "upper_mark_eV": -0.7}, "Cl 3p": {"electrons_per_atom": 5.7, "centre_eV": -1.17, "lower_mark_eV": -2.3, "upper_mark_eV": -0.3}}, "shares_within_0.3_eV_of_the_valence_band_top_percent": {"Cl 3p": 80, "Tl 6s": 17, "Ca 3d": 1, "Tl 6p": 1, "the rest": 1}, "shares_within_0.3_eV_of_the_conduction_band_bottom_percent": {"Tl 6p": 86, "Cl 3p": 4, "Ca 3d": 1, "the rest": 9}, "shares_of_the_highest_filled_state_percent": {"Cl 3p": 71, "Tl 6s": 26, "Ca 3d": 1, "Tl 6p": 1, "the rest": 1}, "shares_of_the_lowest_empty_state_percent": {"Tl 6p": 87, "Cl 3p": 2, "Ca 3d": 1, "the rest": 10}}, "structure": {"cell": {"a": 5.286, "c": 36.707}, "sites": [["Tl", "4e", 0, 0, 0.299], ["Tl", "4e", 0, 0, 0.4303], ["Ca", "2a", 0, 0, 0], ["Ca", "4e", 0, 0, 0.1452], ["Cl", "4c", 0, 0.5, 0], ["Cl", "4e", 0, 0, 0.0721], ["Cl", "4e", 0, 0, 0.2176], ["Cl", "8g", 0, 0.5, 0.1406]], "relaxed_in": "r²SCAN+rVV10", "starting_structure": "a calculated one from the Alexandria database"}, "ground_state": {"method": "r²SCAN+rVV10", "program": "our DFT code", "energy_above_hull_meV_per_atom": 57, "magnetic_order": "none"}, "notes_on_the_results": {"notes": ["Part of Tl 6p lies far down, among the s bands, which pull its lower mark down to −13.4 eV, and can pull its centre too, which comes out at −3.24 eV, so neither is given as a value."]}, "run_times": {"this_property": ["Our DFT code, r²SCAN+rVV10 single point with density of states, 2 runs (17 atoms, 5×5×5 k-mesh, 11×11×11 k-mesh for the density of states): 26 to 27 s each on 16 vCPUs (AMD EPYC).", "Of these, the runs added for the analysis of the shells (methods run: r²SCAN+rVV10) used 7.2 vCPU-minutes.", "Of these, the runs added for the analysis of the band edges (methods run: r²SCAN+rVV10) used 6.9 vCPU-minutes.", "A calculation may also rest on runs that weren't added for it."]}}